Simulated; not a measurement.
{"material": "amorphous SiO₂/largely crystalline HfO₂ with an oxide layer of 50% Ce and 50% Ge", "family": "dipole layers between amorphous silica and largely crystalline hafnia", "design": {"dopant": "Ge", "codopant": "Ce", "share": 50}, "added_cations_1e14_per_cm2": {"Ce": 3.63, "Ge": 3.63}, "method": "Learned potentials made this structure. NEP89 quenched the two films, and PET-MAD relaxed them, and then, with every mass set to 25 u, melted the middle of the stack at 5000 K, held it at 3200 K for 4.5 ps, cooled it to 1400 K in 9 ps and then to 100 K, and relaxed it. r²SCAN at 500 eV (PAW, Γ point, dipole correction) then relaxed it for up to 12 steps, towards 0.12 eV/Å. Atoms tagged 0 stayed where the potentials put them, and those tagged 2 moved as one body. The undoped stacks' and crystalline oxides' values were calculated beforehand in the DFT code, with the same PAW files. A threshold shift is the vacuum step of a blank, which is the same stack with a layer of HfO₂, less this stack's.", "check_against_measurements": "This method missed its check: for six elements, differences between mean shifts were 0.32 V off, where 0.25 was allowed and predicting no change gives 0.44. That supports a large change's direction, and not its size. The other quantities are unchecked. No measured shift was compared for Ce. No measured shift was compared for Ge.", "limits": "There is no silicon channel, gate metal or fixed charge, and the layer was put at the interface by hand. The potentials have no explicit long-range electrostatics. PET-MAD's energies favour large dipoles more than r²SCAN's do, so it probably exaggerates differences between layers. The slab's free faces can set its gap. The melt's height is fixed by an assumed volume for each oxide, which the added thickness mostly repeats.", "note": "This is one small glass. Its step scatters from glass to glass by 0.6 to 1.2 V, depending on the layer, so only the mean of many is a prediction. A state's shares are as the DFT code divides it among the atoms, and another division would give other shares.", "zero_of_the_shifts": "The blank only adds HfO₂ to HfO₂, which should shift nothing, yet its vacuum step lies 0.26 ± 0.05 V from that of the stack with no layer, for an unknown cause. So the zero of these shifts is unsure by about that much, and those from the blank were mostly more negative than the measured ones.", "threshold_shift_of_all_cells_V": {"mean": -0.392, "standard_error": 0.061, "cells": 122, "mean_from_the_stack_with_no_layer": -0.126}, "r2SCAN": {"vacuum_step_hafnia_less_silica_eV": -0.757, "slab_gap_eV": 1.782, "highest_filled_state_shares": {"O": 0.95, "Si": 0.0, "Hf": 0.04, "Ce": 0.0, "Ge": 0.0}, "lowest_empty_state_shares": {"O": 0.03, "Si": 0.0, "Hf": 0.0, "Ce": 0.96, "Ge": 0.0}, "threshold_shift_V": -0.241, "largest_force_left_eV_per_angstrom": 0.066, "dopants": {"Ce": {"effective_coordination_number": 4.6, "oxygen_bond_angstrom": 2.204, "share_of_its_oxygens_on_Si": 0.24, "share_of_its_oxygens_on_Hf": 0.41}, "Ge": {"effective_coordination_number": 3.96, "oxygen_bond_angstrom": 1.756, "share_of_its_oxygens_on_Si": 0.07, "share_of_its_oxygens_on_Hf": 0.5}}, "Si_O_Si_bridges": 46, "oxygens_on_one_Si": 4, "O_O_bonds": 0}, "structure_from_the_learned_potentials": {"cell_angstrom": [10.5, 10.5, 30.0], "elements": "O O Si Si Si Si O Si O O O Si O O O O O O O O Si Si Si Si O O O O O O O Si O O O O O O Si O Si O O O Si Si Si Si O O Si Si Si O O O Si O O O O O O Si Si Si O O O O O O Hf O O O Hf O Hf O O Hf Hf O Hf O O O O Hf O Hf Hf O O O O O O O O O O O O O O O O Hf O O Hf Hf O Hf O O O O Hf Hf Hf O Hf Hf Hf Hf O O O O O O Hf O O O O Hf Hf O O Hf O O Ce O O Ce O Ce Ge O Ge Ge O O Ge O O O O O O Ce O O", "tags": "010000111110011101010010010000100010011011011011111011111011000100110000112111222221222122211122112221212111111212222112121212211211222112112121111111111111111111111111", "positions_angstrom": [[1.488, 1.186, 7.26], [3.737, 1.254, 10.48], [5.208, 3.607, 6.604], [2.001, 6.512, 8.825], [0.108, 1.765, 7.954], [2.524, 10.424, 7.034], [0.198, 3.242, 11.469], [7.766, 0.666, 12.026], [3.608, 2.816, 12.719], [3.989, 0.408, 12.985], [6.886, 2.019, 12.499], [10.142, 4.735, 8.254], [2.964, 9.984, 8.553], [8.849, 7.618, 12.945], [7.2, 0.435, 10.554], [7.462, 9.745, 12.882], [0.076, 7.246, 5.46], [10.263, 6.246, 14.614], [6.92, 10.474, 6.472], [2.526, 9.551, 17.055], [5.449, 0.636, 6.806], [6.545, 5.991, 6.745], [5.155, 5.914, 12.049], [3.738, 6.014, 6.469], [5.057, 3.62, 8.22], [6.481, 3.615, 10.243], [7.717, 6.801, 5.99], [5.443, 2.107, 6.127], [2.614, 6.814, 5.636], [1.752, 9.341, 6.102], [2.248, 7.045, 10.319], [5.653, 4.68, 9.283], [9.348, 0.839, 7.445], [1.266, 7.563, 7.829], [5.18, 9.396, 10.01], [9.539, 5.99, 7.434], [3.376, 6.123, 8.054], [5.824, 5.589, 17.332], [9.626, 4.403, 11.176], [9.103, 8.836, 6.575], [3.396, 9.486, 13.559], [0.191, 1.518, 9.565], [10.342, 3.314, 7.474], [9.367, 0.989, 11.917], [6.831, 3.54, 11.815], [9.23, 7.217, 6.389], [3.162, 1.471, 12.01], [7.459, 8.121, 12.309], [4.987, 5.631, 10.438], [9.246, 4.475, 9.593], [0.197, 1.657, 11.196], [4.172, 0.146, 9.431], [2.515, 7.299, 11.902], [8.305, 4.103, 12.037], [10.204, 5.746, 11.792], [1.166, 7.418, 12.781], [10.225, 6.726, 13.089], [7.96, 9.428, 8.669], [1.567, 1.101, 11.856], [7.451, 8.272, 10.719], [6.523, 4.466, 6.178], [3.907, 4.44, 6.041], [3.986, 0.092, 6.286], [6.834, 9.509, 9.866], [1.427, 7.761, 6.212], [8.323, 10.082, 7.243], [5.798, 4.503, 12.66], [3.634, 6.25, 12.503], [5.176, 6.732, 6.278], [1.083, 5.178, 8.865], [6.45, 5.825, 8.396], [5.37, 0.556, 8.426], [7.56, 1.561, 20.352], [5.537, 5.539, 20.831], [7.5, 4.189, 22.718], [2.187, 2.814, 20.485], [5.706, 9.502, 19.157], [9.36, 5.573, 20.859], [7.501, 7.97, 24.096], [0.505, 6.723, 22.515], [4.0, 4.194, 22.727], [5.751, 5.305, 23.001], [3.999, 7.972, 24.102], [2.356, 6.844, 16.323], [5.751, 0.061, 23.009], [0.5, 4.193, 22.727], [9.25, 1.424, 24.489], [5.792, 0.335, 20.863], [2.249, 1.428, 24.496], [4.0, 2.724, 24.12], [5.751, 1.426, 24.487], [0.54, 6.894, 20.381], [7.468, 6.891, 20.437], [3.512, 1.504, 15.724], [2.251, 9.121, 24.533], [2.25, 3.873, 24.54], [5.762, 8.071, 20.635], [0.486, 0.142, 18.913], [9.247, 3.869, 24.538], [0.503, 9.447, 22.717], [3.993, 1.475, 22.534], [2.234, 8.115, 20.656], [2.249, 6.678, 24.48], [3.995, 3.062, 18.749], [7.499, 1.471, 22.532], [9.28, 0.33, 20.88], [9.503, 3.328, 16.346], [7.557, 10.467, 18.989], [9.198, 8.047, 20.297], [5.529, 4.414, 19.059], [9.28, 8.658, 16.897], [3.988, 6.723, 22.516], [9.364, 9.392, 18.766], [0.502, 7.971, 24.101], [5.752, 9.117, 24.528], [2.25, 0.067, 23.014], [7.5, 9.444, 22.71], [0.502, 5.471, 18.851], [7.773, 2.802, 18.437], [3.999, 9.448, 22.717], [2.278, 9.534, 19.152], [0.5, 2.724, 24.121], [4.046, 1.734, 20.375], [9.252, 6.674, 24.469], [0.452, 1.573, 20.414], [9.25, 5.304, 23.001], [2.25, 5.311, 23.005], [3.928, 6.926, 20.434], [7.438, 5.2, 19.347], [5.754, 3.87, 24.539], [7.219, 7.776, 18.541], [0.782, 1.181, 16.191], [5.749, 6.676, 24.467], [0.502, 1.476, 22.534], [7.5, 2.722, 24.117], [2.193, 5.552, 20.839], [0.686, 8.102, 18.665], [9.249, 9.114, 24.526], [9.217, 2.859, 20.592], [9.241, 4.319, 19.167], [9.252, 0.061, 23.01], [8.86, 5.776, 17.336], [7.499, 6.717, 22.513], [2.263, 4.211, 19.003], [5.609, 9.418, 17.095], [1.826, 3.964, 16.938], [4.228, 7.711, 16.52], [6.848, 7.429, 15.744], [6.107, 0.574, 14.798], [5.034, 2.26, 14.497], [6.621, 3.082, 15.826], [0.282, 6.834, 16.645], [7.978, 2.448, 16.686], [3.796, 5.574, 18.896], [7.289, 6.542, 17.196], [0.582, 2.765, 16.862], [4.354, 8.667, 14.558], [6.186, 7.107, 12.559], [2.269, 0.301, 15.878], [4.026, 0.247, 19.046], [2.205, 0.325, 20.851], [5.886, 2.806, 20.386], [3.15, 8.763, 12.126], [3.99, 8.206, 18.79], [2.038, 9.904, 14.375], [7.304, 9.595, 15.674], [0.334, 2.834, 18.671], [8.368, 0.772, 16.466]]}, "structure_after_r2SCAN": {"cell_angstrom": [10.5, 10.5, 30.0], "elements": "O O Si Si Si Si O Si O O O Si O O O O O O O O Si Si Si Si O O O O O O O Si O O O O O O Si O Si O O O Si Si Si Si O O Si Si Si O O O Si O O O O O O Si Si Si O O O O O O Hf O O O Hf O Hf O O Hf Hf O Hf O O O O Hf O Hf Hf O O O O O O O O O O O O O O O O Hf O O Hf Hf O Hf O O O O Hf Hf Hf O Hf Hf Hf Hf O O O O O O Hf O O O O Hf Hf O O Hf O O Ce O O Ce O Ce Ge O Ge Ge O O Ge O O O O O O Ce O O", "tags": "010000111110011101010010010000100010011011011011111011111011000100110000112111222221222122211122112221212111111212222112121212211211222112112121111111111111111111111111", "positions_angstrom": [[1.488, 1.186, 7.26], [3.703, 1.306, 10.404], [5.208, 3.607, 6.604], [2.001, 6.512, 8.825], [0.108, 1.765, 7.954], [2.524, 10.424, 7.034], [0.07, 3.275, 11.502], [7.684, 0.712, 12.016], [3.443, 2.965, 12.534], [3.832, 0.548, 12.915], [6.848, 2.079, 12.484], [10.142, 4.735, 8.254], [2.964, 9.984, 8.553], [8.839, 7.731, 12.886], [7.154, 0.476, 10.53], [7.341, 9.8, 12.869], [0.076, 7.246, 5.46], [10.103, 6.265, 14.558], [6.92, 10.474, 6.472], [2.092, 9.744, 16.933], [5.449, 0.636, 6.806], [6.545, 5.991, 6.745], [5.119, 5.966, 12.017], [3.738, 6.014, 6.469], [5.057, 3.62, 8.22], [6.462, 3.624, 10.251], [7.717, 6.801, 5.99], [5.443, 2.107, 6.127], [2.614, 6.814, 5.636], [1.752, 9.341, 6.102], [2.214, 7.07, 10.309], [5.653, 4.68, 9.283], [9.348, 0.839, 7.445], [1.266, 7.563, 7.829], [5.164, 9.41, 10.025], [9.539, 5.99, 7.434], [3.376, 6.123, 8.054], [5.397, 5.764, 17.216], [9.552, 4.47, 11.17], [9.103, 8.836, 6.575], [3.169, 9.65, 13.467], [0.122, 1.565, 9.56], [10.342, 3.314, 7.474], [9.291, 0.999, 11.907], [6.781, 3.597, 11.832], [9.23, 7.217, 6.389], [3.051, 1.577, 11.886], [7.415, 8.18, 12.302], [4.965, 5.649, 10.414], [9.216, 4.5, 9.578], [0.092, 1.7, 11.182], [4.172, 0.146, 9.431], [2.463, 7.373, 11.882], [8.219, 4.246, 12.041], [10.157, 5.822, 11.734], [1.136, 7.431, 12.799], [10.168, 6.778, 13.048], [7.96, 9.428, 8.669], [1.484, 1.147, 11.769], [7.433, 8.315, 10.714], [6.523, 4.466, 6.178], [3.907, 4.44, 6.041], [3.986, 0.092, 6.286], [6.82, 9.538, 9.851], [1.427, 7.761, 6.212], [8.323, 10.082, 7.243], [5.707, 4.538, 12.648], [3.614, 6.359, 12.476], [5.176, 6.732, 6.278], [1.083, 5.178, 8.865], [6.45, 5.825, 8.396], [5.37, 0.556, 8.426], [7.118, 1.707, 20.224], [5.099, 5.68, 20.707], [7.045, 4.324, 22.592], [1.74, 2.953, 20.376], [5.26, 9.654, 19.053], [8.918, 5.712, 20.734], [7.046, 8.105, 23.971], [0.05, 6.858, 22.389], [3.545, 4.33, 22.601], [5.296, 5.44, 22.875], [3.544, 8.108, 23.977], [1.959, 7.044, 16.265], [5.296, 0.196, 22.884], [0.046, 4.329, 22.601], [8.795, 1.559, 24.364], [5.35, 0.482, 20.738], [1.794, 1.564, 24.371], [3.545, 2.86, 23.995], [5.296, 1.561, 24.361], [0.098, 7.04, 20.274], [7.022, 7.03, 20.322], [3.218, 1.659, 15.608], [1.796, 9.256, 24.408], [1.795, 4.008, 24.414], [5.319, 8.221, 20.529], [0.055, 0.312, 18.781], [8.792, 4.004, 24.413], [0.048, 9.583, 22.591], [3.538, 1.611, 22.408], [1.796, 8.257, 20.537], [1.794, 6.814, 24.354], [3.558, 3.22, 18.655], [7.044, 1.606, 22.406], [8.837, 0.452, 20.728], [9.144, 3.552, 16.232], [7.109, 10.618, 18.842], [8.749, 8.185, 20.188], [5.099, 4.569, 18.936], [8.86, 8.816, 16.828], [3.533, 6.859, 22.391], [8.939, 9.567, 18.704], [0.047, 8.106, 23.976], [5.298, 9.252, 24.403], [1.796, 0.202, 22.889], [7.046, 9.579, 22.585], [0.068, 5.635, 18.731], [7.345, 2.982, 18.288], [3.544, 9.583, 22.591], [1.842, 9.688, 19.029], [0.045, 2.859, 23.996], [3.607, 1.881, 20.259], [8.797, 6.809, 24.343], [0.016, 1.725, 20.286], [8.795, 5.44, 22.875], [1.795, 5.446, 22.88], [3.491, 7.077, 20.318], [7.002, 5.346, 19.234], [5.298, 4.006, 24.414], [6.756, 7.92, 18.427], [0.467, 1.43, 15.967], [5.294, 6.812, 24.342], [0.047, 1.611, 22.408], [7.045, 2.857, 23.992], [1.75, 5.69, 20.715], [0.24, 8.265, 18.572], [8.794, 9.249, 24.401], [8.775, 2.993, 20.451], [8.805, 4.473, 19.04], [8.797, 0.196, 22.884], [8.439, 5.944, 17.24], [7.044, 6.853, 22.387], [1.839, 4.371, 18.914], [5.18, 9.561, 16.984], [1.438, 4.182, 16.843], [3.849, 7.846, 16.44], [6.501, 7.579, 15.606], [5.849, 0.746, 14.7], [4.752, 2.437, 14.392], [6.32, 3.3, 15.656], [-0.12, 6.988, 16.596], [7.638, 2.642, 16.552], [3.367, 5.735, 18.775], [6.874, 6.706, 17.074], [0.218, 2.966, 16.728], [4.07, 8.813, 14.489], [6.169, 7.133, 12.53], [1.938, 0.495, 15.741], [3.585, 0.405, 18.926], [1.759, 0.461, 20.723], [5.461, 2.947, 20.245], [2.994, 8.889, 12.038], [3.554, 8.367, 18.681], [1.787, 10.099, 14.22], [6.946, 9.768, 15.649], [-0.074, 2.983, 18.533], [8.05, 0.975, 16.371]]}, "run_times": ["melt and quench of 2 cells with the learned potential PET-MAD, 64 runs (168 atoms): 2,917 to 5,629 s each on 4 vCPUs (AMD EPYC, Intel Xeon).", "r²SCAN relaxation, 128 runs (168 atoms): 474 to 12,619 s each on 16 vCPUs (AMD EPYC, Intel Xeon).", "HSE06 single point, 4 runs (168 atoms): 518 to 1,249 s each on 16 vCPUs (AMD EPYC, Intel Xeon)."]}